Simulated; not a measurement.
{"formula": "Nb2Zn3Al", "space_group": "R-3m", "property": "surface energy and work function", "of": {"face": "(0 1 -1 2)", "terminations": ["half a plane of Nb, with 2 Zn at 0.87 Å beneath it as cut", "half a plane of Nb, with ZnAl at 0.90 Å beneath it as cut"]}, "method": {"name": "r²SCAN on a slab", "program": "dft", "known_error": "In our r²SCAN tests, work functions were 0.2 eV too low on average and up to 0.7 (37 faces of 16 crystals), and five elements' mean surface energies within 21% of measurement; compounds' are untested."}, "notes": ["The surface stress is rough: in our test on one face of a metal, it went from 0.8 to 1.9 N/m with the mesh and the thickness.", "The cut leaves half of one plane on each side, and a face that ends in a whole plane can have very different values.", "The cut breaks 29.7 Nb–Zn (2.94 to 2.96 Å), 9.9 Nb–Al (2.93 Å), 7.9 Nb–Nb (3.05 to 3.16 Å), 7.9 Zn–Al (2.52 Å) and 7.9 Zn–Zn (2.50 Å) bonds per nm², for the two new faces together.", "The slab's two sides differ, so its energy and stress are their means, and any pair of numbers is in the order of the terminations.", "The slab is bare and stoichiometric. A learned potential (PET-OMat) chose its cut and starting positions, from which r²SCAN relaxed it, with its middle held. A reconstruction may have been missed, and no other thickness was tried."], "values": {"mean_surface_energy_J_per_m2": 2.19, "work_function_eV": [4.13, 4.15], "mean_tensile_surface_stress_averaged_over_directions_N_per_m": 1.5, "outer_atoms_move_out_from_slab_middle_A": [{"Nb": -0.37}, {"Nb": -0.36}]}, "structure": {"cell": {"a": 5.003, "c": 12.418}, "sites": [["Nb", "6c", 0, 0, 0.3728], ["Zn", "9d", 0.5, 0, 0.5], ["Al", "3a", 0, 0, 0]], "relaxed_in": "r²SCAN", "starting_structure": "a calculated one from the Alexandria database", "slab": {"atoms": 48, "thickness_A": 14.2, "surface_cell": {"a": 7.11, "b": 7.11, "gamma": 89.5}}}, "ground_state": {"method": "r²SCAN", "program": "dft", "energy_above_hull_meV_per_atom": 0, "magnetic_order": "none"}, "notes_on_the_results": {"notes": ["Another cut of this face gives 2.34 J/m², as the mean of its two sides.", "Another cut of this face gives 2.34 J/m²."]}, "run_times": {"this_property": ["The learned potential PET-OMat, first guess at the structure, which DFT may not use (6 atoms): 9 s on 4 vCPUs (AMD EPYC).", "The learned potential PET-OMat, screening and relaxations of candidate slabs, 3 runs (at most 112 atoms): from 46 s (1 face) to 3.4 min (12 faces) on 16 vCPUs (AMD EPYC), summing to 5.0 min.", "r²SCAN relaxation in a fixed cell, 5 runs (cell with vacuum): from 23 s (24 atoms, 64 k-points, 5 steps) to 2.1 min (48 atoms, 36 k-points, 5 steps) on 16 vCPUs (Intel Xeon), summing to 7.2 min.", "r²SCAN single point, 7 runs: from 21 s (12 atoms, 1,216 k-points) to 2.0 min (48 atoms, 64 k-points, cell with vacuum) on 16 vCPUs, summing to 7.2 min.", "r²SCAN single point, 3 runs (6 atoms): from 39 s (1,936 k-points) to 79 s (2,299 k-points) on 4 vCPUs (Intel Xeon), summing to 3.1 min.", "Together these used 5.4 vCPU-hours.", "These runs were for 5 cuts of its faces together."]}}